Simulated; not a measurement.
{"subject": "A step of wet etching: the Si–Si bond of SiH₂–Si on an edge of a ten-atom cage cut from silicon and capped with H, as on a (100) face, attacked in water by H₂O₂ with F⁻, as an oxidant, with 3 further water molecules", "context": "The cluster is a free molecule that stands for one site of silicon, with no lattice to hold it. The etchant is met in buffered HF with H₂O₂. Clusters and etchants are crossed systematically, so this needn't be a workable etch, and one step's rate isn't a film's etch rate.", "cluster_smiles": "[SiH2]1[SiH]2[SiH2][SiH]3[SiH2][SiH]1[SiH2][SiH:2]([SiH2]2)[SiH2:1]3", "etchant_smiles": "[OH:3][OH:4].[F-]", "numbered_atoms": "1 is the centre, 2 leaves it, and 3 or an atom like it attacks, and parts from 4. Protons on N, O, S and halogens are free to move, so the names are of the starting forms.", "total_charge": -1, "method": {"search": "A learned potential (OrbMol-v2), with a correction for the solvent that we fitted to DFT, searched at random for the complexes, intermediates and saddles, with protons passing directly or by way of the other molecules. It kept only paths on which the named etchant breaks the named bond, though a water may bind the centre too, and which leave the cluster's other bonds whole. So an attack by another of the molecules, on another bond or on a capping group may be faster. Most of that search ran on a quicker network that we taught to copy the potential, which then refined the lowest. All structures are closed shells, so no path by way of radicals, or of the solid's own electrons and holes, was searched.", "structures_and_vibrations": "B3LYP-D4 in PySCF, in a C-PCM continuum of water with SMD's radii (but at least 2 Å for metals), then converged the lowest candidates, followed each saddle downhill to both its ends by relaxations in short steps, and gave the vibrations, by differences of its forces. Its basis is def2-SVP on H to F, and def2-TZVP on heavier atoms without the main groups' f functions, with diffuse functions on N, chalcogens and halogens. Every structure, vibration and energy here is from DFT or beyond. ", "energies": "Final energies are single points by PySCF, in the def2-TZVPD basis with density fitting, in SMD's continuum of water at 25 °C, with SMD18's radii for Br and I and at least 2 Å for each metal. Elements past Kr have def2's scalar-relativistic core potentials, and there is no other relativity, no spin–orbit coupling and no counterpoise correction. The second continuum is C-PCM, with 1.2 times the van der Waals radii (1.32 Å for H, and at least 2.4 Å for metals) and no surface tensions. The values in a vacuum are on the same structures. There most ions with two or more negative charges don't bind their last electrons, which only the basis holds in. CCSD(T) is a composite estimate of its basis limit in a vacuum, with ωB97M-V's solvation energy added: Hartree–Fock in quadruple zeta, MP2's correlation extrapolated from triple and quadruple zeta (both by PySCF), and Psi4's DLPNO-CCSD(T) less its local MP2 in triple zeta, with its normal cut-offs, but for a tight one on pairs and looser ones on triples. The bases are jun-cc-pV(n+d)Z for H, B to F and Al to Cl, cc-pwCVnZ for the d block, and aug-cc-pwCVnZ less its highest diffuse shell for the heavier p block, with core potentials from Cu on. The d block's outer cores and the heavier p block's d shells are correlated, and other cores are frozen. On 14 small reactions of ours, the local approximation was 0.014 eV (0.6% of their mean size) from canonical CCSD(T) on average, and at most 0.04 eV (3%), and bound every complex a little too weakly.", "charges_and_bond_orders": "Charges, Wiberg's bond orders (both in intrinsic atomic orbitals) and frontier levels are ωB97M-V's in SMD. Atoms are numbered by their lines in that point's own structure, and angles are in degrees.", "free_energies": "A free energy adds to each method's energy the zero-point and thermal terms of a rigid rotor and harmonic oscillator, with Grimme's free-rotor entropy for soft modes, at 1 mol/L. Each state is the lowest arrangement that was found for it, with no symmetry number or entropy of conformers, so values are for one bond. Changes of conformer and of hydrogen bonds, the moves of protons away from an intermediate's centre or within the reactants' and products' complexes, and a metal's uptake of water are all taken to be fast.", "barriers_and_rates": "The barrier is the largest rise in free energy along the path, from the separate reactants, their complex, or any intermediate that is reached before that rise's top. B3LYP-D4, with estimated thermal terms, judges which minima off the path are so reached. But where such a minimum seemed deep enough to raise the barrier, and its way in lay within about 30 kJ/mol of that top, ωB97M-V at 25 °C settles it for all methods. Every method's barrier is along the path that is lowest by ωB97M-V, which needn't be its own lowest. Rates are Eyring's, with no tunnelling or recrossing. The continuum is that of pure water at 25 °C at every temperature, which is a rough stand-in for a hot or concentrated bath, and its own entropy is counted in the energy. Bringing molecules together costs a gas's entropy here, so a barrier from the separate reactants probably grows too fast with temperature, by roughly 15 kJ/mol in 100 K, and these rates give no reliable activation energy."}, "known_errors": "These calculations missed their check against measurements, in every method. On 31 measured rates of molecules in water, ωB97M-V's barriers are 13 kJ/mol (17%) off on average, which is over a hundredfold in rate. It orders 49 of 53 clearly different pairs of molecules' rates rightly, but its differences are about as far off as the measured ones are large. Against 19 etch rates of Si, Ge and their compounds, each taken as one site's barrier, it's 27 kJ/mol (30%) off, and orders only 16 of 21 clear pairs rightly, so it doesn't predict selectivities. Its 22 activation energies are 30 kJ/mol (51%) too low on average. No molecule tested an oxidation, fluoride's attack on Si, or any bond of Si or Ge but Si–O, and nothing tested HfO₂, ZrO₂, a low-k film or any III–V compound but AlN. For Si–Si and Si–H bonds, ωB97M-V's barriers are 4 kJ/mol (5%) off on average against five etch rates of silicon, in baths with no oxidant. In our oxidations by peroxides, ωB97M-V is on average 14 kJ/mol (about 12% of the barrier) above CCSD(T) at 100 highest saddles whose O–O is over 1.7 Å, by up to 49, but on average level with it at 292 shorter ones. So a barrier with a long O–O is probably too high, and its choice between two mechanisms with unlike O–O lengths is unreliable. The products' complex is the lowest oxidised form that was found, which may lie further steps beyond the last saddle. In our own tests, three new searches in place of the one, with an earlier and less thorough way of following them up, moved 102 barriers by 4 kJ/mol (6%) on average, 13 of them by over 10, and by at most 26. Converging and vibrating the structures again in a triple-zeta basis on every atom moved 21 smaller cases' barriers by 1.2 kJ/mol (1.4%) on average, and by at most 4. The forces leave out the grid's response. Adding it, on a finer grid, moved 34 structures' free energies by 0.3 kJ/mol on average (0.4% of a typical barrier), and by at most 3.", "separate_reactants": {"about": "The zero of every level is the cluster alone at 1 mol/L, and the etchant together with its waters at 1 mol/L, each in the continuum. That leaves out the coming together of F⁻ and H₂O₂ from a dilute bath, whose free energy is −6 kJ/mol by ωB97M-V at 1 mol/L, from three waters round each. The etchant's waters are arranged as in a further search, for forms with fewer hydrogen bonds, whose softer vibrations lower the free energy. ", "cluster": {"centre": "Si10", "centre's_charge": 0.24, "centre's_neighbours": [{"atoms": "Si10–Si8", "group": "SiH(Si)(Si), which leaves", "length_ang": 2.347, "bond_order": 0.99, "charge": 0.03}, {"atoms": "Si10–Si4", "group": "SiH(Si)(Si)", "length_ang": 2.348, "bond_order": 0.99, "charge": 0.03, "angle_from_the_leaving_atom": 110}, {"atoms": "Si10–H25", "group": "H", "length_ang": 1.49, "bond_order": 0.96, "charge": -0.1, "angle_from_the_leaving_atom": 110}, {"atoms": "Si10–H26", "group": "H", "length_ang": 1.49, "bond_order": 0.96, "charge": -0.1, "angle_from_the_leaving_atom": 110}], "highest_filled_eV": -9.508, "lowest_empty_eV": 0.382}, "etchant_with_its_waters": {"molecules": "H₂O₂ + F⁻ + 3 H₂O", "highest_filled_eV": -10.671, "imaginary_modes_counted_as_real_per_cm": ["10i"]}}, "mechanism": "oxidation in several steps", "lowest_path_found": [{"point": "the reactants' complex", "molecules": "Si₁₀H₁₆ + H₂O₂ + F⁻ + 3 H₂O", "free_energy_at_25_C_kJ_per_mol": {"ωB97M-V": 39.2, "PBE0-D3(BJ)": 36.0, "r²SCAN-D4": 35.1, "LC-ωPBE-D3(BJ)": 40.2, "ωB97M-V in C-PCM": 43.1}, "energy_without_thermal_terms_by_ωB97M-V_kJ_per_mol": -33.9, "centre": "Si10", "centre's_charge": 0.23, "centre's_neighbours": [{"atoms": "Si10–Si8", "group": "SiH(Si)(Si), which leaves", "length_ang": 2.347, "bond_order": 0.99, "charge": 0.04}, {"atoms": "Si10–Si4", "group": "SiH(Si)(Si)", "length_ang": 2.346, "bond_order": 0.99, "charge": 0.03, "angle_from_the_leaving_atom": 110}, {"atoms": "Si10–H31", "group": "H", "length_ang": 1.492, "bond_order": 0.96, "charge": -0.11, "angle_from_the_leaving_atom": 110}, {"atoms": "Si10–H32", "group": "H", "length_ang": 1.49, "bond_order": 0.96, "charge": -0.1, "angle_from_the_leaving_atom": 110}], "imaginary_modes_counted_as_real_per_cm": ["16i"]}, {"point": "saddle 1", "what": "Between the two ends of its descents, Si10–O11 forms, H33 moves from O11 to O15 and H37 moves from O15 to F13.", "unstable_mode_per_cm": "341i", "that_mode_mostly_changes": ["O11–H33", "F13–H37", "O15–H37", "O15–H33"], "free_energy_at_25_C_kJ_per_mol": {"ωB97M-V": 90.1, "PBE0-D3(BJ)": 83.6, "r²SCAN-D4": 73.8, "LC-ωPBE-D3(BJ)": 95.9, "ωB97M-V in C-PCM": 83.3}, "energy_without_thermal_terms_by_ωB97M-V_kJ_per_mol": 28.8, "centre": "Si10", "centre's_charge": 0.41, "centre's_neighbours": [{"atoms": "Si10–Si8", "group": "SiH(Si)(Si), which leaves", "length_ang": 2.428, "bond_order": 0.85, "charge": -0.05}, {"atoms": "Si10–Si4", "group": "SiH(Si)(Si)", "length_ang": 2.353, "bond_order": 0.95, "charge": 0.01, "angle_from_the_leaving_atom": 101}, {"atoms": "Si10–O11", "group": "O(O)", "length_ang": 2.205, "bond_order": 0.21, "charge": -0.49, "hydrogen_bonds_accepted": 2, "angle_from_the_leaving_atom": 176}, {"atoms": "Si10–H31", "group": "H", "length_ang": 1.486, "bond_order": 0.93, "charge": -0.14, "angle_from_the_leaving_atom": 95}, {"atoms": "Si10–H32", "group": "H", "length_ang": 1.486, "bond_order": 0.93, "charge": -0.13, "angle_from_the_leaving_atom": 96}], "other_changing_bonds": [{"atoms": "O11–H33", "length_ang": 1.371, "bond_order": 0.29}, {"atoms": "F13–H37", "length_ang": 1.166, "bond_order": 0.38}, {"atoms": "O15–H33", "length_ang": 1.091, "bond_order": 0.56}, {"atoms": "O15–H37", "length_ang": 1.181, "bond_order": 0.45}]}, {"point": "intermediate 1", "what": "an adduct", "molecules": "Si₁₀H₁₇O₂⁻ + HF + 3 H₂O", "free_energy_at_25_C_kJ_per_mol": {"ωB97M-V": 84.7, "PBE0-D3(BJ)": 82.0, "r²SCAN-D4": 75.1, "LC-ωPBE-D3(BJ)": 98.5, "ωB97M-V in C-PCM": 73.1}, "energy_without_thermal_terms_by_ωB97M-V_kJ_per_mol": 11.1, "centre": "Si10", "centre's_charge": 0.52, "centre's_neighbours": [{"atoms": "Si10–Si8", "group": "SiH(Si)(Si), which leaves", "length_ang": 2.367, "bond_order": 0.92, "charge": -0.01}, {"atoms": "Si10–Si4", "group": "SiH(Si)(Si)", "length_ang": 2.496, "bond_order": 0.75, "charge": -0.1, "angle_from_the_leaving_atom": 97}, {"atoms": "Si10–O12", "group": "O(O)", "length_ang": 1.929, "bond_order": 0.35, "charge": -0.52, "hydrogen_bonds_accepted": 2, "angle_from_the_leaving_atom": 85}, {"atoms": "Si10–H31", "group": "H", "length_ang": 1.497, "bond_order": 0.9, "charge": -0.17, "angle_from_the_leaving_atom": 122}, {"atoms": "Si10–H32", "group": "H", "length_ang": 1.492, "bond_order": 0.91, "charge": -0.16, "angle_from_the_leaving_atom": 121}]}, {"point": "saddle 2", "what": "Between the two ends of its descents, Si8–O11 forms, Si10–Si8 breaks, O11–O12 breaks and H34 moves from F13 to O12.", "unstable_mode_per_cm": "497i", "that_mode_mostly_changes": ["O11–O12", "Si8–O11", "O12–H34"], "free_energy_at_25_C_kJ_per_mol": {"ωB97M-V": 114.7, "PBE0-D3(BJ)": 107.0, "r²SCAN-D4": 75.1, "LC-ωPBE-D3(BJ)": 143.9, "ωB97M-V in C-PCM": 103.7}, "energy_without_thermal_terms_by_ωB97M-V_kJ_per_mol": 39.4, "centre": "Si10", "centre's_charge": 0.56, "centre's_neighbours": [{"atoms": "Si10–Si8", "group": "SiH(Si)(Si), which leaves", "length_ang": 2.485, "bond_order": 0.68, "charge": -0.0}, {"atoms": "Si10–Si4", "group": "SiH(Si)(Si)", "length_ang": 2.355, "bond_order": 0.95, "charge": 0.01, "angle_from_the_leaving_atom": 106}, {"atoms": "Si10–O11", "group": "O(O)", "length_ang": 1.792, "bond_order": 0.48, "charge": -0.57, "hydrogen_bonds_accepted": 1, "angle_from_the_leaving_atom": 70}, {"atoms": "Si10–H31", "group": "H", "length_ang": 1.537, "bond_order": 0.8, "charge": -0.23, "angle_from_the_leaving_atom": 88}, {"atoms": "Si10–H32", "group": "H", "length_ang": 1.507, "bond_order": 0.86, "charge": -0.19, "angle_from_the_leaving_atom": 143}], "other_changing_bonds": [{"atoms": "Si8–O11", "length_ang": 2.531, "bond_order": 0.16}, {"atoms": "O11–O12", "length_ang": 1.618, "bond_order": 0.8}, {"atoms": "O12–H34", "length_ang": 1.348, "bond_order": 0.3}, {"atoms": "F13–H34", "length_ang": 1.045, "bond_order": 0.52}]}, {"point": "the products' complex", "molecules": "Si₁₀H₁₆OF⁻ + 4 H₂O", "free_energy_at_25_C_kJ_per_mol": {"ωB97M-V": -445.1, "PBE0-D3(BJ)": -412.9, "r²SCAN-D4": -428.8, "LC-ωPBE-D3(BJ)": -427.1, "ωB97M-V in C-PCM": -445.6}, "energy_without_thermal_terms_by_ωB97M-V_kJ_per_mol": -526.1, "centre": "Si10", "centre's_charge": 0.91, "centre's_neighbours": [{"atoms": "Si10–Si8", "group": "SiH(O)(Si)(Si), which leaves", "length_ang": 3.193, "bond_order": 0, "charge": 0.7}, {"atoms": "Si10–Si4", "group": "SiH(Si)(Si)", "length_ang": 2.356, "bond_order": 0.93, "charge": -0.01}, {"atoms": "Si10–O12", "group": "O(Si)", "length_ang": 1.793, "bond_order": 0.5, "charge": -1.01, "hydrogen_bonds_accepted": 1}, {"atoms": "Si10–F13", "group": "F", "length_ang": 1.893, "bond_order": 0.34, "charge": -0.63, "hydrogen_bonds_accepted": 2}, {"atoms": "Si10–H31", "group": "H", "length_ang": 1.488, "bond_order": 0.89, "charge": -0.18}, {"atoms": "Si10–H32", "group": "H", "length_ang": 1.481, "bond_order": 0.9, "charge": -0.17}]}], "barrier": {"at_25_C_kJ_per_mol": {"ωB97M-V": 114.7, "PBE0-D3(BJ)": 107.0, "r²SCAN-D4": 75.1, "LC-ωPBE-D3(BJ)": 143.9, "ωB97M-V in C-PCM": 103.7}, "range_over_the_methods_kJ_per_mol": 68.8, "that_range_as_percent_of_ωB97M-V's_barrier": 60, "by_ωB97M-V_it_runs": "from the separate reactants to saddle 2", "its_parts_by_ωB97M-V_kJ_per_mol": {"energy_in_a_vacuum": -52.6, "the_continuum": 92.1, "zero_point_energy": 4.6, "thermal_enthalpy": -6.6, "minus_T_times_entropy": 77.4}, "the_same_rise_by_the_structures'_B3LYP-D4_kJ_per_mol": 114.5}, "rates": [{"celsius": 25, "barrier_by_ωB97M-V_kJ_per_mol": 114.7, "log10_of_the_rate_per_second_with_1_mol_per_L_of_etchant_with_its_parts_together": {"ωB97M-V": -7.3, "PBE0-D3(BJ)": -6.0, "r²SCAN-D4": -0.4, "LC-ωPBE-D3(BJ)": -12.4, "ωB97M-V in C-PCM": -5.4}}, {"celsius": 80, "barrier_by_ωB97M-V_kJ_per_mol": 128.4, "log10_of_the_rate_per_second_with_1_mol_per_L_of_etchant_with_its_parts_together": {"ωB97M-V": -6.1, "PBE0-D3(BJ)": -5.0, "r²SCAN-D4": -0.3, "LC-ωPBE-D3(BJ)": -10.4, "ωB97M-V in C-PCM": -4.5}}], "net_reaction": {"about": "That bond's reaction with the neutral reagent, between separate molecules in the continuum with no explicit water, each at 1 mol/L but for water, which is pure. The path's own products may differ from these, as by taking up water. Against eight measured equilibria, ωB97M-V's net reactions are 28 kJ/mol (109%) too favourable for the four in which HF replaces a borate's OH, and 6 (47%) off on average for the rest.", "smiles": "OO + [SiH2]1[SiH]2[SiH2][SiH]3[SiH2][SiH]1[SiH2][SiH]([SiH2]2)[SiH2]3 >> O + O1[SiH2][SiH]2[SiH2][SiH]3[SiH2][SiH]1[SiH2][SiH]([SiH2]2)[SiH2]3", "free_energy_at_25_C_kJ_per_mol": {"ωB97M-V": -463.4, "PBE0-D3(BJ)": -438.4, "r²SCAN-D4": -453.0, "LC-ωPBE-D3(BJ)": -452.1, "CCSD(T)": -468.3, "ωB97M-V in C-PCM": -465.5}, "energy_without_thermal_terms_by_ωB97M-V_kJ_per_mol": -477.6}, "other_saddles_or_held_points": {"about": "These are the structures' own B3LYP-D4 energies, with no thermal terms, above the reactants' complex. None is on the paths above.", "list": [{"between": ["the reactants' complex", "an intermediate with the bond whole"], "is_a_saddle": true, "energy_kJ_per_mol": 59.7, "changing_bonds_ang": ["Si–O 2.27", "O–H 1.38", "F–H 1.13", "O–H 1.09", "O–H 1.23"]}, {"between": ["the products' complex", "an intermediate with the bond whole"], "is_a_saddle": true, "energy_kJ_per_mol": 84.4, "changing_bonds_ang": ["Si–Si 2.48", "Si–O 2.47", "O–O 1.69", "F–H 1.05", "O–H 1.33"]}]}, "starts_in_the_search": 8499, "series": ["A bond on an edge of a ten-atom cage cut from silicon and capped with H, as on a (100) face, in which what changes is the centre's groups", "Si–Si bonds of a centre with H in cages cut from silicon, in which what changes is the site", "MH₂–M′ in a ten-atom cage, as on a (100) face, in which what changes is the elements", "SiH₂–Si on an edge of a ten-atom cage cut from silicon and capped with H, as on a (100) face with each etchant"], "structures_ang": {"the separate cluster": ["Si 2.608 -0.470 -0.555", "Si 1.339 -1.629 1.045", "Si -0.480 -2.666 -0.016", "Si -1.821 -1.046 -1.058", "Si -0.543 0.114 -2.649", "Si 1.279 1.159 -1.601", "Si 0.479 2.664 0.014", "Si -0.793 1.516 1.619", "Si 0.545 -0.113 2.651", "Si -2.605 0.468 0.556", "H 3.126 -1.426 -1.574", "H 3.776 0.179 0.103", "H 2.189 -2.660 1.708", "H -1.287 -3.418 0.986", "H 0.016 -3.638 -1.030", "H -2.979 -1.706 -1.727", "H -0.052 -0.833 -3.688", "H -1.392 1.138 -3.322", "H 2.089 1.896 -2.615", "H -0.364 3.701 -0.643", "H 1.624 3.352 0.674", "H -1.299 2.478 2.642", "H -0.253 -0.840 3.678", "H 1.694 0.539 3.339", "H -3.433 -0.253 1.562", "H -3.466 1.494 -0.097"], "the reactants' complex": ["Si 0.054 -2.007 3.293", "Si 0.472 0.137 4.153", "Si -1.176 1.613 3.374", "Si -1.158 1.665 1.028", "Si -1.567 -0.489 0.192", "Si 0.100 -1.962 0.945", "Si 2.233 -1.244 0.281", "Si 2.617 0.933 1.069", "Si 2.567 0.894 3.416", "Si 0.946 2.375 0.271", "O -0.323 -3.016 -4.006", "O 0.321 -2.612 -2.777", "F -1.483 0.654 -4.262", "O 0.840 -0.062 -3.428", "O -2.603 -1.614 -3.859", "O -2.104 2.658 -2.728", "H 1.083 -2.959 3.797", "H -1.276 -2.481 3.767", "H 0.449 0.095 5.645", "H -2.517 1.176 3.856", "H -0.923 2.979 3.911", "H -2.211 2.606 0.547", "H -2.892 -0.970 0.676", "H -1.608 -0.458 -1.293", "H -0.161 -3.335 0.426", "H 2.375 -1.284 -1.198", "H 3.256 -2.161 0.861", "H 3.953 1.408 0.605", "H 3.641 -0.005 3.922", "H 2.824 2.259 3.954", "H 0.957 2.375 -1.221", "H 1.218 3.767 0.728", "H -1.213 -2.563 -3.945", "H 0.581 -1.665 -2.970", "H 1.044 0.485 -2.655", "H -0.054 0.259 -3.752", "H -2.212 -0.699 -4.002", "H -2.930 -1.607 -2.947", "H -1.263 2.963 -2.359", "H -1.859 1.890 -3.314"], "saddle 1": ["Si 0.986 -2.587 3.598", "Si 0.381 -0.340 3.894", "Si -1.549 0.094 2.635", "Si -1.208 -0.333 0.351", "Si -0.512 -2.561 0.093", "Si 1.430 -3.002 1.331", "Si 3.104 -1.541 0.583", "Si 2.324 0.665 0.772", "Si 2.086 1.045 3.075", "Si 0.360 1.162 -0.568", "O -1.343 1.725 -1.850", "O -0.995 2.836 -2.720", "F -0.920 -0.328 -5.133", "O -3.186 2.956 -0.292", "O -2.372 0.045 -3.327", "O 0.659 1.733 -4.606", "H 2.197 -2.894 4.413", "H -0.108 -3.479 4.076", "H 0.111 -0.081 5.339", "H -2.672 -0.758 3.121", "H -1.962 1.514 2.823", "H -2.547 -0.227 -0.299", "H -1.610 -3.466 0.538", "H -0.264 -2.846 -1.349", "H 1.829 -4.430 1.154", "H 3.415 -1.872 -0.839", "H 4.354 -1.781 1.362", "H 3.462 1.539 0.328", "H 3.344 0.786 3.836", "H 1.707 2.464 3.341", "H 0.995 0.832 -1.870", "H 0.290 2.602 -0.211", "H -1.930 0.795 -2.669", "H -0.370 2.429 -3.378", "H -2.526 2.471 -0.854", "H -3.660 2.259 0.185", "H -1.660 -0.148 -4.250", "H -3.214 0.404 -3.651", "H 1.431 1.393 -4.129", "H 0.139 0.927 -4.852"], "intermediate 1": ["Si 2.347 1.494 -3.368", "Si 2.803 1.940 -1.110", "Si 1.336 3.595 -0.332", "Si -0.854 2.754 -0.452", "Si -1.269 2.619 -2.759", "Si 0.087 0.916 -3.624", "Si -0.367 -0.997 -2.349", "Si 0.159 -0.725 -0.076", "Si 2.393 -0.022 0.106", "Si -1.281 0.793 1.031", "O -2.484 -0.249 3.345", "O -1.580 -0.651 2.275", "F -2.692 -3.838 -0.419", "O -2.298 -3.203 1.879", "O 0.014 -4.201 2.968", "O 0.558 -1.608 3.672", "H 2.654 2.697 -4.195", "H 3.219 0.389 -3.862", "H 4.236 2.338 -0.962", "H 1.710 3.908 1.080", "H 1.563 4.850 -1.111", "H -1.715 3.896 0.023", "H -2.691 2.252 -3.032", "H -1.016 3.890 -3.502", "H -0.196 0.639 -5.065", "H -1.809 -1.353 -2.495", "H 0.418 -2.153 -2.871", "H 0.133 -2.100 0.507", "H 3.288 -1.110 -0.386", "H 2.727 0.190 1.546", "H -0.818 1.622 2.189", "H -2.740 0.834 0.721", "H -1.905 0.273 3.931", "H -2.080 -2.233 1.962", "H -1.492 -3.658 2.234", "H -2.509 -3.560 0.544", "H 0.330 -3.299 3.230", "H 0.633 -4.495 2.283", "H -0.180 -1.210 3.142", "H 1.369 -1.222 3.305"], "saddle 2": ["Si -3.008 2.734 -0.488", "Si -3.927 0.590 -0.748", "Si -3.847 -0.479 1.338", "Si -1.614 -0.744 1.999", "Si -0.668 1.395 2.198", "Si -0.758 2.562 0.162", "Si 0.372 1.459 -1.574", "Si -0.411 -0.744 -1.668", "Si -2.667 -0.616 -2.320", "Si -0.439 -2.060 0.439", "O 1.125 -1.197 0.291", "O 2.110 -1.347 1.566", "F 3.655 -3.110 1.083", "O 3.202 -1.869 -1.437", "O 4.626 0.444 -1.093", "O 3.403 0.983 1.289", "H -3.106 3.491 -1.770", "H -3.790 3.491 0.532", "H -5.343 0.711 -1.208", "H -4.616 0.333 2.326", "H -4.522 -1.807 1.249", "H -1.617 -1.366 3.361", "H 0.741 1.315 2.673", "H -1.415 2.198 3.211", "H -0.207 3.937 0.355", "H 1.841 1.506 -1.342", "H 0.108 2.225 -2.830", "H 0.303 -1.458 -2.773", "H -2.798 0.060 -3.645", "H -3.258 -1.977 -2.473", "H -1.602 -2.880 -0.141", "H 0.200 -3.232 1.139", "H 2.386 -1.606 -0.953", "H 2.979 -2.341 1.292", "H 4.167 -0.417 -1.274", "H 3.619 -2.489 -0.811", "H 5.562 0.217 -0.995", "H 3.876 0.864 0.425", "H 2.580 -0.466 1.486", "H 2.758 1.689 1.129"], "the products' complex": ["Si 2.557 -0.105 -3.041", "Si 0.625 -1.419 -2.817", "Si 0.509 -2.290 -0.635", "Si 0.741 -0.745 1.123", "Si 2.672 0.516 0.674", "Si 2.534 1.582 -1.411", "Si 0.582 2.863 -1.665", "Si -1.375 1.547 -1.640", "Si -1.204 -0.051 -3.350", "Si -1.003 0.805 1.444", "O -1.555 -1.394 4.392", "O -1.584 0.700 -0.249", "F -0.453 0.878 3.253", "O -2.478 -2.808 2.133", "O 1.393 2.591 4.171", "O -3.277 -1.434 -0.142", "H 2.606 0.485 -4.409", "H 3.777 -0.944 -2.869", "H 0.699 -2.567 -3.770", "H 1.630 -3.270 -0.524", "H -0.749 -3.077 -0.496", "H 1.042 -1.546 2.347", "H 3.892 -0.343 0.658", "H 2.879 1.539 1.740", "H 3.724 2.467 -1.597", "H 0.635 3.507 -3.011", "H 0.551 3.959 -0.656", "H -2.535 2.460 -1.876", "H -0.978 0.588 -4.678", "H -2.451 -0.863 -3.441", "H -0.636 2.244 1.357", "H -2.334 0.433 1.978", "H -1.140 -0.577 4.049", "H -2.677 -0.655 -0.248", "H -1.766 -3.394 1.836", "H -1.876 -1.861 3.589", "H 0.725 1.959 3.819", "H 2.132 2.527 3.548", "H -2.745 -2.310 1.322", "H -3.088 -1.997 -0.907"]}, "run_times": ["search by a learned potential (OrbMol-v2) plus a model of solvation (40 atoms): 1,021 s on 32 vCPUs (AMD EPYC).", "convergence of saddles, with the descents to their ends, by B3LYP-D4 in C-PCM water, in PySCF, 5 runs (40 atoms): 1,864 to 3,340 s each on 32 vCPUs (AMD EPYC).", "relaxation of the lowest candidates by B3LYP-D4 in C-PCM water, in PySCF, 4 runs (40 atoms): 228 to 2,101 s each on 32 vCPUs (AMD EPYC).", "vibrations by B3LYP-D4 in C-PCM water, in PySCF, 12 runs (26 to 40 atoms): 543 to 2,509 s each on 32 vCPUs (AMD EPYC, Intel Xeon).", "def2-TZVPD single points in PySCF, in four functionals in SMD water, and in ωB97M-V also in C-PCM and a vacuum, 8 runs (40 atoms): 852 to 1,957 s each on 16 vCPUs (AMD EPYC).", "search by a learned potential (OrbMol-v2) plus a model of solvation, 3 runs (14 to 27 atoms): 37 to 355 s each on 16 vCPUs (AMD EPYC, Intel Xeon).", "relaxation of the lowest candidates by B3LYP-D4 in C-PCM water, in PySCF, 2 runs (26 to 27 atoms): 52 to 148 s each on 16 vCPUs (AMD EPYC, Intel Xeon).", "relaxation of the lowest candidates by B3LYP-D4 in C-PCM water, in PySCF, 3 runs (3 to 14 atoms): 17 to 152 s each on 4 vCPUs (AMD EPYC).", "vibrations by B3LYP-D4 in C-PCM water, in PySCF, 3 runs (3 to 14 atoms): 7 to 247 s each on 4 vCPUs (AMD EPYC).", "search by a learned potential (OrbMol-v2) plus a model of solvation, 2 runs (3 to 4 atoms): 10 to 60 s each on 4 vCPUs (AMD EPYC).", "def2-TZVPD single points in PySCF, in four functionals in SMD water, and in ωB97M-V also in C-PCM and a vacuum, 4 runs (3 to 26 atoms): 18 to 874 s each on 4 vCPUs (AMD EPYC).", "def2-TZVPD single points in PySCF, in four functionals in SMD water, and in ωB97M-V also in C-PCM and a vacuum (27 atoms): 681 s on 8 vCPUs (Intel Xeon)."]}